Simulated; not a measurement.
{"material": "amorphous LuTbO₃ on GaN", "family": "amorphous insulators on GaN and silicon carbide", "design": {"channel": "GaN", "host": "Tb", "guest": "Lu", "share": 0.5, "nitrogen": 0}, "what": "one periodic stack of partly crystallised LuTbO₃ and GaN(0001), with two interfaces", "formula": "Ga120Lu21Tb21H18N120O72", "method": "Quenched from the melt with the learned potential PET-MAD, and partly relaxed in r²SCAN (our DFT code) with the channel's inner planes held. The barriers use this stack's line-up, HSE06 edges for the channel, and dielectric-dependent PBE0 edges for the vibrating glass. The channel is two mirrored halves, whose backs are capped with hydrogen and face each other across a gap.", "check_against_measurements": {"summary": "Barriers for holes were compared with 18 photoemission values from three groups, mostly of simple oxides on GaN. A change of insulator within one group's values was 0.63 eV off, against 1.03 eV for predicting no change, but among the metal oxides alone it was hardly better than predicting no change. Barriers for electrons failed the same check (1.6 eV off, no better than no change), and oxynitrides, the interface's own dipole and the other properties are unchecked.", "properties": {"barrier for holes": {"bar": "missed, with an error in a change of 0.63 eV, where 0.5 was allowed and predicting no change gives 1.03", "least_change_taken_as_resolved": "0.65 eV"}}, "failed": {"barrier for electrons": "an error in a change of 1.63 eV, against a bar of 0.50 and 1.60 for predicting no change"}}, "known_limit": "Against 12 measured cases on GaN and SiC, ten of this method's conduction edges were within about 0.8 eV, as often high as low. MgO's was about 3 eV too low, and that of an oxide of Al and Ti 1.5 eV too high. So a change in the barrier for electrons between insulators was no better than predicting none. Where our DFT code holds a lanthanide's 4f shell in the core, it uses pslibrary's PAW files with an added f projector. That projector was set by agreement with VASP, so a repeat in VASP isn't wholly independent.", "caveats": ["The learned potential treated Tb as Y. DFT has Tb with its 4f shell in the core, so the edges leave out any 4f levels.", "By our own rule, a cell is partly crystallised if its cations' strongest Bragg peak is over half a perfect crystal's. Glassy ones have 0.15 to 0.4 of it, and some lie between.", "The hybrid's gaps of these glasses can miss those of real films by about 2 eV either way. Silica's is 9.9 eV against a measured 8.9 (Afanas'ev and Stesmans, 2000), and MgO's barriers on GaN are 2.3 eV for holes and 0.1 for electrons, against a measured 1.2 and 2.8 (Supardan and colleagues, 2019)."], "quench_ps": 13.8, "partly_crystallised": true, "strongest_bragg_peak_of_the_cations": 0.518, "barriers_ev": {"electrons": 1.469, "holes": 0.913}, "r2scan_gap_at_one_k_point_ev": 2.244, "largest_force_left_ev_angstrom": 0.048, "structure_from_learned_potential": {"lattice_angstrom": [[9.567, 5.524, 0.0], [-9.567, 5.524, 0.0], [0.0, 0.0, 47.872]], "sites_fractional": [["Ga", 0.0006, 0.5051, 0.5767], ["Ga", 0.1649, 0.8401, 0.5847], ["Ga", 0.9966, 0.0039, 0.5858], ["Ga", 0.1668, 0.336, 0.5858], ["Ga", 0.3363, 0.6678, 0.5883], ["Ga", 0.3324, 0.172, 0.5882], ["Ga", 0.5033, 0.5042, 0.5895], ["Ga", 0.6666, 0.8364, 0.5871], ["Ga", 0.4971, 0.9996, 0.5873], ["Ga", 0.6664, 0.3342, 0.5865], ["Ga", 0.8351, 0.6722, 0.5854], ["Ga", 0.8303, 0.1687, 0.5851], ["N", 0.1706, 0.6716, 0.5727], ["N", 0.3339, 0.0063, 0.5729], ["N", 0.1663, 0.1693, 0.573], ["N", 0.3363, 0.503, 0.5737], ["N", 0.4985, 0.8346, 0.5732], ["N", 0.5008, 0.3381, 0.5738], ["N", 0.6657, 0.6685, 0.5734], ["N", 0.8301, 0.0026, 0.572], ["N", 0.6629, 0.167, 0.5727], ["N", 0.8314, 0.5018, 0.5718], ["N", 0.9985, 0.8379, 0.5714], ["N", 0.9999, 0.3366, 0.5717], ["Ga", 0.1704, 0.6699, 0.531], ["Ga", 0.3346, 0.0022, 0.5323], ["Ga", 0.1672, 0.1665, 0.5322], ["Ga", 0.3349, 0.501, 0.5327], ["Ga", 0.5003, 0.8339, 0.5325], ["Ga", 0.4993, 0.3342, 0.5328], ["Ga", 0.6654, 0.6666, 0.5325], ["Ga", 0.8325, 0.9994, 0.5318], ["Ga", 0.6654, 0.1661, 0.5321], ["Ga", 0.8303, 0.4999, 0.5306], ["Ga", 0.9996, 0.8341, 0.5314], ["Ga", 0.0001, 0.3313, 0.5306], ["N", 0.0, 0.5, 0.5185], ["N", 0.1667, 0.8333, 0.5185], ["N", 0.0, 0.0, 0.5185], ["N", 0.1667, 0.3333, 0.5185], ["N", 0.3333, 0.6667, 0.5185], ["N", 0.3333, 0.1667, 0.5185], ["N", 0.5, 0.5, 0.5185], ["N", 0.6667, 0.8333, 0.5185], ["N", 0.5, 0.0, 0.5185], ["N", 0.6667, 0.3333, 0.5185], ["N", 0.8333, 0.6667, 0.5185], ["N", 0.8333, 0.1667, 0.5185], ["Ga", 0.0, 0.5, 0.4776], ["Ga", 0.1667, 0.8333, 0.4776], ["Ga", 0.0, 0.0, 0.4776], ["Ga", 0.1667, 0.3333, 0.4776], ["Ga", 0.3333, 0.6667, 0.4776], ["Ga", 0.3333, 0.1667, 0.4776], ["Ga", 0.5, 0.5, 0.4776], ["Ga", 0.6667, 0.8333, 0.4776], ["Ga", 0.5, 0.0, 0.4776], ["Ga", 0.6667, 0.3333, 0.4776], ["Ga", 0.8333, 0.6667, 0.4776], ["Ga", 0.8333, 0.1667, 0.4776], ["N", 0.1667, 0.6667, 0.4642], ["N", 0.3333, 1.0, 0.4642], ["N", 0.1667, 0.1667, 0.4642], ["N", 0.3333, 0.5, 0.4642], ["N", 0.5, 0.8333, 0.4642], ["N", 0.5, 0.3333, 0.4642], ["N", 0.6667, 0.6667, 0.4642], ["N", 0.8333, 1.0, 0.4642], ["N", 0.6667, 0.1667, 0.4642], ["N", 0.8333, 0.5, 0.4642], ["N", 0.0, 0.8333, 0.4642], ["N", 1.0, 0.3333, 0.4642], ["Ga", 0.1667, 0.6667, 0.4233], ["Ga", 0.3333, 1.0, 0.4233], ["Ga", 0.1667, 0.1667, 0.4233], ["Ga", 0.3333, 0.5, 0.4233], ["Ga", 0.5, 0.8333, 0.4233], ["Ga", 0.5, 0.3333, 0.4233], ["Ga", 0.6667, 0.6667, 0.4233], ["Ga", 0.8333, 1.0, 0.4233], ["Ga", 0.6667, 0.1667, 0.4233], ["Ga", 0.8333, 0.5, 0.4233], ["Ga", 0.0, 0.8333, 0.4233], ["Ga", 1.0, 0.3333, 0.4233], ["N", 0.0, 0.5, 0.41], ["N", 0.1667, 0.8333, 0.41], ["N", 0.0, 0.0, 0.41], ["N", 0.1667, 0.3333, 0.41], ["N", 0.3333, 0.6667, 0.41], ["N", 0.3333, 0.1667, 0.41], ["N", 0.5, 0.5, 0.41], ["N", 0.6667, 0.8333, 0.41], ["N", 0.5, 0.0, 0.41], ["N", 0.6667, 0.3333, 0.41], ["N", 0.8333, 0.6667, 0.41], ["N", 0.8333, 0.1667, 0.41], ["Ga", 0.0, 0.5, 0.3691], ["Ga", 0.1667, 0.8333, 0.3691], ["Ga", 0.0, 0.0, 0.3691], ["Ga", 0.1667, 0.3333, 0.3691], ["Ga", 0.3333, 0.6667, 0.3691], ["Ga", 0.3333, 0.1667, 0.3691], ["Ga", 0.5, 0.5, 0.3691], ["Ga", 0.6667, 0.8333, 0.3691], ["Ga", 0.5, 0.0, 0.3691], ["Ga", 0.6667, 0.3333, 0.3691], ["Ga", 0.8333, 0.6667, 0.3691], ["Ga", 0.8333, 0.1667, 0.3691], ["N", 0.1667, 0.6667, 0.3557], ["N", 0.3333, 1.0, 0.3557], ["N", 0.1667, 0.1667, 0.3557], ["N", 0.3333, 0.5, 0.3557], ["N", 0.5, 0.8333, 0.3557], ["N", 0.5, 0.3333, 0.3557], ["N", 0.6667, 0.6667, 0.3557], ["N", 0.8333, 1.0, 0.3557], ["N", 0.6667, 0.1667, 0.3557], ["N", 0.8333, 0.5, 0.3557], ["N", 0.0, 0.8333, 0.3557], ["N", 1.0, 0.3333, 0.3557], ["H", 0.3333, 1.0, 0.3344], ["H", 0.1667, 0.1667, 0.3344], ["H", 0.3333, 0.5, 0.3344], ["H", 0.5, 0.8333, 0.3344], ["H", 0.6667, 0.6667, 0.3344], ["H", 0.6667, 0.1667, 0.3344], ["H", 0.8333, 0.5, 0.3344], ["H", 0.0, 0.8333, 0.3344], ["H", 1.0, 0.3333, 0.3344], ["Ga", 0.9963, 0.4962, 0.0016], ["Ga", 0.1628, 0.8318, 0.0017], ["Ga", 0.9988, 0.9971, 1.0], ["Ga", 0.1675, 0.3356, 0.0002], ["Ga", 0.3263, 0.67, 0.0009], ["Ga", 0.3297, 0.1642, 0.998], ["Ga", 0.4986, 0.4972, 0.9988], ["Ga", 0.6637, 0.8326, 0.0072], ["Ga", 0.5014, 0.0087, 0.9982], ["Ga", 0.6674, 0.3364, 0.0008], ["Ga", 0.8377, 0.6692, 0.9985], ["Ga", 0.8313, 0.1674, 0.9999], ["N", 0.1618, 0.6649, 0.015], ["N", 0.3325, 0.0008, 0.0131], ["N", 0.166, 0.1671, 0.0129], ["N", 0.3354, 0.5049, 0.0126], ["N", 0.4975, 0.8367, 0.0128], ["N", 0.4958, 0.3312, 0.0128], ["N", 0.6647, 0.6649, 0.0128], ["N", 0.8318, 0.9997, 0.0135], ["N", 0.6673, 0.1694, 0.0137], ["N", 0.8321, 0.5027, 0.014], ["N", 0.9971, 0.8338, 0.0146], ["N", 0.9995, 0.3304, 0.0142], ["Ga", 0.1656, 0.6663, 0.0549], ["Ga", 0.3334, 0.0008, 0.0538], ["Ga", 0.1675, 0.1668, 0.0538], ["Ga", 0.3338, 0.5004, 0.0538], ["Ga", 0.4979, 0.8342, 0.0547], ["Ga", 0.4989, 0.3323, 0.0538], ["Ga", 0.6667, 0.6642, 0.0545], ["Ga", 0.8354, 0.002, 0.0549], ["Ga", 0.6668, 0.167, 0.0541], ["Ga", 0.8333, 0.5006, 0.0543], ["Ga", 0.9994, 0.8331, 0.0545], ["Ga", 0.0003, 0.3331, 0.0544], ["N", 0.0, 0.5, 0.0676], ["N", 0.1667, 0.8333, 0.0676], ["N", 0.0, 0.0, 0.0676], ["N", 0.1667, 0.3333, 0.0676], ["N", 0.3333, 0.6667, 0.0676], ["N", 0.3333, 0.1667, 0.0676], ["N", 0.5, 0.5, 0.0676], ["N", 0.6667, 0.8333, 0.0676], ["N", 0.5, 0.0, 0.0676], ["N", 0.6667, 0.3333, 0.0676], ["N", 0.8333, 0.6667, 0.0676], ["N", 0.8333, 0.1667, 0.0676], ["Ga", 0.0, 0.5, 0.1085], ["Ga", 0.1667, 0.8333, 0.1085], ["Ga", 0.0, 0.0, 0.1085], ["Ga", 0.1667, 0.3333, 0.1085], ["Ga", 0.3333, 0.6667, 0.1085], ["Ga", 0.3333, 0.1667, 0.1085], ["Ga", 0.5, 0.5, 0.1085], ["Ga", 0.6667, 0.8333, 0.1085], ["Ga", 0.5, 0.0, 0.1085], ["Ga", 0.6667, 0.3333, 0.1085], ["Ga", 0.8333, 0.6667, 0.1085], ["Ga", 0.8333, 0.1667, 0.1085], ["N", 0.1667, 0.6667, 0.1219], ["N", 0.3333, 1.0, 0.1219], ["N", 0.1667, 0.1667, 0.1219], ["N", 0.3333, 0.5, 0.1219], ["N", 0.5, 0.8333, 0.1219], ["N", 0.5, 0.3333, 0.1219], ["N", 0.6667, 0.6667, 0.1219], ["N", 0.8333, 1.0, 0.1219], ["N", 0.6667, 0.1667, 0.1219], ["N", 0.8333, 0.5, 0.1219], ["N", 0.0, 0.8333, 0.1219], ["N", 1.0, 0.3333, 0.1219], ["Ga", 0.1667, 0.6667, 0.1628], ["Ga", 0.3333, 1.0, 0.1628], ["Ga", 0.1667, 0.1667, 0.1628], ["Ga", 0.3333, 0.5, 0.1628], ["Ga", 0.5, 0.8333, 0.1628], ["Ga", 0.5, 0.3333, 0.1628], ["Ga", 0.6667, 0.6667, 0.1628], ["Ga", 0.8333, 1.0, 0.1628], ["Ga", 0.6667, 0.1667, 0.1628], ["Ga", 0.8333, 0.5, 0.1628], ["Ga", 0.0, 0.8333, 0.1628], ["Ga", 1.0, 0.3333, 0.1628], ["N", 0.0, 0.5, 0.1761], ["N", 0.1667, 0.8333, 0.1761], ["N", 0.0, 0.0, 0.1761], ["N", 0.1667, 0.3333, 0.1761], ["N", 0.3333, 0.6667, 0.1761], ["N", 0.3333, 0.1667, 0.1761], ["N", 0.5, 0.5, 0.1761], ["N", 0.6667, 0.8333, 0.1761], ["N", 0.5, 0.0, 0.1761], ["N", 0.6667, 0.3333, 0.1761], ["N", 0.8333, 0.6667, 0.1761], ["N", 0.8333, 0.1667, 0.1761], ["Ga", 0.0, 0.5, 0.217], ["Ga", 0.1667, 0.8333, 0.217], ["Ga", 0.0, 0.0, 0.217], ["Ga", 0.1667, 0.3333, 0.217], ["Ga", 0.3333, 0.6667, 0.217], ["Ga", 0.3333, 0.1667, 0.217], ["Ga", 0.5, 0.5, 0.217], ["Ga", 0.6667, 0.8333, 0.217], ["Ga", 0.5, 0.0, 0.217], ["Ga", 0.6667, 0.3333, 0.217], ["Ga", 0.8333, 0.6667, 0.217], ["Ga", 0.8333, 0.1667, 0.217], ["N", 0.1667, 0.6667, 0.2304], ["N", 0.3333, 1.0, 0.2304], ["N", 0.1667, 0.1667, 0.2304], ["N", 0.3333, 0.5, 0.2304], ["N", 0.5, 0.8333, 0.2304], ["N", 0.5, 0.3333, 0.2304], ["N", 0.6667, 0.6667, 0.2304], ["N", 0.8333, 1.0, 0.2304], ["N", 0.6667, 0.1667, 0.2304], ["N", 0.8333, 0.5, 0.2304], ["N", 0.0, 0.8333, 0.2304], ["N", 1.0, 0.3333, 0.2304], ["H", 0.3333, 1.0, 0.2517], ["H", 0.1667, 0.1667, 0.2517], ["H", 0.3333, 0.5, 0.2517], ["H", 0.5, 0.8333, 0.2517], ["H", 0.6667, 0.6667, 0.2517], ["H", 0.6667, 0.1667, 0.2517], ["H", 0.8333, 0.5, 0.2517], ["H", 0.0, 0.8333, 0.2517], ["H", 1.0, 0.3333, 0.2517], ["Tb", 0.6771, 0.6629, 0.9343], ["Tb", 0.8674, 0.3047, 0.8178], ["O", 0.6751, 0.3397, 0.6249], ["O", 0.883, 0.2005, 0.6769], ["Tb", 0.8184, 0.322, 0.9363], ["O", 0.3427, 0.1983, 0.627], ["O", 0.6018, 0.3317, 0.6847], ["O", 0.9107, 0.4891, 0.6718], ["Lu", 0.3379, 0.5357, 0.9405], ["Tb", 0.2978, 0.8242, 0.6505], ["Tb", 0.7528, 0.4843, 0.8793], ["O", 0.1113, 0.8662, 0.736], ["Tb", 0.4411, 0.3499, 0.7165], ["Lu", 0.0226, 0.4711, 0.7592], ["Lu", 0.814, 0.8496, 0.7064], ["O", 0.2076, 0.6159, 0.7844], ["O", 0.4091, 0.0082, 0.6821], ["O", 0.6777, 0.1356, 0.8391], ["Tb", 0.5011, 0.174, 0.6488], ["O", 0.1066, 0.8279, 0.7957], ["O", 0.9722, 0.9962, 0.6795], ["O", 0.2648, 0.3799, 0.7357], ["O", 0.4485, 0.5179, 0.6853], ["O", 0.8933, 0.4969, 0.7922], ["Lu", 0.7587, 0.546, 0.7656], ["O", 0.5331, 0.7364, 0.9328], ["O", 0.3264, 0.4233, 0.809], ["O", 0.4911, 0.9351, 0.8882], ["O", 0.8477, 0.6671, 0.623], ["O", 0.833, 0.6835, 0.9612], ["Tb", 0.4367, 0.8655, 0.9318], ["O", 0.8274, 0.7207, 0.7386], ["Lu", 0.2297, 0.012, 0.702], ["O", 0.8438, 0.1875, 0.6228], ["O", 0.5671, 0.3757, 0.7554], ["O", 0.8592, 0.482, 0.7349], ["O", 0.5074, 0.5128, 0.6292], ["O", 0.5939, 0.4876, 0.9067], ["O", 0.2993, 0.6773, 0.9626], ["Lu", 0.2787, 0.5469, 0.7076], ["O", 0.1861, 0.6609, 0.8507], ["Tb", 0.3103, 0.5968, 0.8201], ["Lu", 0.2439, 0.0253, 0.8113], ["Lu", 0.974, 0.8932, 0.7677], ["O", 0.0052, 0.2951, 0.7841], ["O", 0.8073, 0.9781, 0.8628], ["O", 0.4584, 0.8871, 0.7472], ["Tb", 0.5354, 0.158, 0.7573], ["O", 0.9823, 0.4759, 0.9638], ["O", 0.9264, 0.5229, 0.9078], ["Tb", 0.0164, 0.1793, 0.9395], ["Tb", 0.2494, 0.8059, 0.762], ["O", 0.6716, 0.1239, 0.7267], ["O", 0.4075, 0.0107, 0.7926], ["Lu", 0.523, 0.9306, 0.7058], ["O", 0.478, 0.9943, 0.6257], ["O", 0.1286, 0.8224, 0.6773], ["O", 0.1577, 0.3986, 0.6779], ["Lu", 0.6938, 0.0922, 0.8796], ["Tb", 0.984, 0.6705, 0.7082], ["Lu", 0.2878, 0.8591, 0.8711], ["Tb", 0.7984, 0.3145, 0.7033], ["O", 0.2189, 0.9815, 0.8529], ["O", 0.8258, 0.7183, 0.7972], ["O", 0.3807, 0.7356, 0.6832], ["O", 0.1272, 0.0912, 0.7884], ["O", 0.1533, 0.8387, 0.6222], ["O", 0.9755, 0.9976, 0.6235], ["Tb", 0.5115, 0.3024, 0.9342], ["Tb", 0.1579, 0.9805, 0.936], ["O", 0.7752, 0.9631, 0.7931], ["O", 0.5122, 0.0245, 0.9607], ["O", 0.6658, 0.8415, 0.6255], ["O", 0.0039, 0.0035, 0.9617], ["O", 0.6697, 0.3437, 0.9624], ["O", 0.9341, 0.0234, 0.7358], ["Lu", 0.0525, 0.202, 0.7027], ["O", 0.2574, 0.2087, 0.687], ["O", 0.8334, 0.7052, 0.6798], ["O", 0.1069, 0.1098, 0.9065], ["O", 0.3643, 0.1357, 0.733], ["Lu", 0.2002, 0.3014, 0.7781], ["O", 0.3393, 0.6721, 0.6269], ["Tb", 0.7242, 0.5134, 0.6542], ["O", 0.5238, 0.7715, 0.8253], ["Lu", 0.8383, 0.1246, 0.7587], ["O", 0.1421, 0.8193, 0.9642], ["O", 0.3242, 0.1558, 0.9586], ["O", 0.6654, 0.8783, 0.6837], ["Lu", 0.9556, 0.6595, 0.8232], ["O", 0.9648, 0.3004, 0.7296], ["Lu", 0.9936, 0.844, 0.647], ["Tb", 0.7393, 0.8073, 0.8293], ["O", 0.1833, 0.3501, 0.9616], ["O", 0.5008, 0.491, 0.9596], ["Lu", 0.0072, 0.1355, 0.8709], ["O", 0.7125, 0.1827, 0.7835], ["O", 0.838, 0.1659, 0.9617], ["O", 0.8134, 0.6738, 0.8539], ["O", 0.8853, 0.4607, 0.8488], ["Lu", 0.5129, 0.6945, 0.6538], ["Tb", 0.0551, 0.4724, 0.8767], ["Lu", 0.3081, 0.3513, 0.6512], ["O", 0.1566, 0.3472, 0.6236], ["Lu", 0.1007, 0.6451, 0.9377], ["O", 0.2257, 0.8431, 0.9126], ["Lu", 0.8235, 0.0195, 0.6483], ["Tb", 0.995, 0.3706, 0.6471], ["O", 0.9133, 0.2228, 0.9016], ["Tb", 0.5874, 0.979, 0.8061], ["O", 0.0408, 0.313, 0.848], ["O", 0.1533, 0.6272, 0.7281], ["O", 0.2059, 0.5542, 0.9114], ["O", 0.6528, 0.2591, 0.9032]]}, "structure_after_r2scan": {"lattice_angstrom": [[9.567, 5.524, 0.0], [-9.567, 5.524, 0.0], [0.0, 0.0, 47.872]], "sites_fractional": [["Ga", 0.0016, 0.5033, 0.577], ["Ga", 0.1667, 0.8368, 0.5845], ["Ga", 0.9986, 0.0008, 0.5857], ["Ga", 0.1692, 0.3338, 0.5854], ["Ga", 0.3386, 0.6649, 0.5878], ["Ga", 0.3337, 0.1693, 0.5874], ["Ga", 0.5046, 0.5011, 0.589], ["Ga", 0.6679, 0.8344, 0.5868], ["Ga", 0.4983, 0.9974, 0.587], ["Ga", 0.6673, 0.3314, 0.5865], ["Ga", 0.8359, 0.6694, 0.5856], ["Ga", 0.8312, 0.1654, 0.5854], ["N", 0.1725, 0.6688, 0.5726], ["N", 0.3349, 0.0039, 0.5727], ["N", 0.1672, 0.1666, 0.5727], ["N", 0.3382, 0.5005, 0.5732], ["N", 0.5001, 0.8327, 0.573], ["N", 0.5023, 0.3356, 0.5734], ["N", 0.6672, 0.6667, 0.5733], ["N", 0.8323, 0.0004, 0.572], ["N", 0.6646, 0.1647, 0.5727], ["N", 0.8322, 0.4995, 0.5719], ["N", 0.9999, 0.8347, 0.5715], ["N", 0.0009, 0.3345, 0.572], ["Ga", 0.1706, 0.6696, 0.5311], ["Ga", 0.3346, 0.0019, 0.5323], ["Ga", 0.1671, 0.166, 0.5322], ["Ga", 0.3352, 0.5007, 0.5326], ["Ga", 0.5005, 0.8338, 0.5325], ["Ga", 0.4997, 0.3341, 0.5327], ["Ga", 0.6657, 0.6664, 0.5326], ["Ga", 0.8328, 0.9991, 0.5319], ["Ga", 0.6657, 0.1659, 0.5322], ["Ga", 0.8304, 0.4998, 0.5309], ["Ga", 0.9997, 0.8339, 0.5316], ["Ga", 0.0001, 0.331, 0.5309], ["N", 0.0, 0.5, 0.5185], ["N", 0.1667, 0.8333, 0.5185], ["N", 0.0, 0.0, 0.5185], ["N", 0.1667, 0.3333, 0.5185], ["N", 0.3333, 0.6667, 0.5185], ["N", 0.3333, 0.1667, 0.5185], ["N", 0.5, 0.5, 0.5185], ["N", 0.6667, 0.8333, 0.5185], ["N", 0.5, 0.0, 0.5185], ["N", 0.6667, 0.3333, 0.5185], ["N", 0.8333, 0.6667, 0.5185], ["N", 0.8333, 0.1667, 0.5185], ["Ga", 0.0, 0.5, 0.4776], ["Ga", 0.1667, 0.8333, 0.4776], ["Ga", 0.0, 0.0, 0.4776], ["Ga", 0.1667, 0.3333, 0.4776], ["Ga", 0.3333, 0.6667, 0.4776], ["Ga", 0.3333, 0.1667, 0.4776], ["Ga", 0.5, 0.5, 0.4776], ["Ga", 0.6667, 0.8333, 0.4776], ["Ga", 0.5, 0.0, 0.4776], ["Ga", 0.6667, 0.3333, 0.4776], ["Ga", 0.8333, 0.6667, 0.4776], ["Ga", 0.8333, 0.1667, 0.4776], ["N", 0.1667, 0.6667, 0.4642], ["N", 0.3333, 1.0, 0.4642], ["N", 0.1667, 0.1667, 0.4642], ["N", 0.3333, 0.5, 0.4642], ["N", 0.5, 0.8333, 0.4642], ["N", 0.5, 0.3333, 0.4642], ["N", 0.6667, 0.6667, 0.4642], ["N", 0.8333, 1.0, 0.4642], ["N", 0.6667, 0.1667, 0.4642], ["N", 0.8333, 0.5, 0.4642], ["N", 0.0, 0.8333, 0.4642], ["N", 1.0, 0.3333, 0.4642], ["Ga", 0.1667, 0.6667, 0.4233], ["Ga", 0.3333, 1.0, 0.4233], ["Ga", 0.1667, 0.1667, 0.4233], ["Ga", 0.3333, 0.5, 0.4233], ["Ga", 0.5, 0.8333, 0.4233], ["Ga", 0.5, 0.3333, 0.4233], ["Ga", 0.6667, 0.6667, 0.4233], ["Ga", 0.8333, 1.0, 0.4233], ["Ga", 0.6667, 0.1667, 0.4233], ["Ga", 0.8333, 0.5, 0.4233], ["Ga", 0.0, 0.8333, 0.4233], ["Ga", 1.0, 0.3333, 0.4233], ["N", 0.0, 0.5, 0.41], ["N", 0.1667, 0.8333, 0.41], ["N", 0.0, 0.0, 0.41], ["N", 0.1667, 0.3333, 0.41], ["N", 0.3333, 0.6667, 0.41], ["N", 0.3333, 0.1667, 0.41], ["N", 0.5, 0.5, 0.41], ["N", 0.6667, 0.8333, 0.41], ["N", 0.5, 0.0, 0.41], ["N", 0.6667, 0.3333, 0.41], ["N", 0.8333, 0.6667, 0.41], ["N", 0.8333, 0.1667, 0.41], ["Ga", 0.0, 0.5, 0.3691], ["Ga", 0.1667, 0.8333, 0.3691], ["Ga", 0.0, 0.0, 0.3691], ["Ga", 0.1667, 0.3333, 0.3691], ["Ga", 0.3333, 0.6667, 0.3691], ["Ga", 0.3333, 0.1667, 0.3691], ["Ga", 0.5, 0.5, 0.3691], ["Ga", 0.6667, 0.8333, 0.3691], ["Ga", 0.5, 0.0, 0.3691], ["Ga", 0.6667, 0.3333, 0.3691], ["Ga", 0.8333, 0.6667, 0.3691], ["Ga", 0.8333, 0.1667, 0.3691], ["N", 0.1667, 0.6667, 0.3557], ["N", 0.3333, 1.0, 0.3557], ["N", 0.1667, 0.1667, 0.3557], ["N", 0.3333, 0.5, 0.3557], ["N", 0.5, 0.8333, 0.3557], ["N", 0.5, 0.3333, 0.3557], ["N", 0.6667, 0.6667, 0.3557], ["N", 0.8333, 1.0, 0.3557], ["N", 0.6667, 0.1667, 0.3557], ["N", 0.8333, 0.5, 0.3557], ["N", 0.0, 0.8333, 0.3557], ["N", 1.0, 0.3333, 0.3557], ["H", 0.3333, 1.0, 0.3344], ["H", 0.1667, 0.1667, 0.3344], ["H", 0.3333, 0.5, 0.3344], ["H", 0.5, 0.8333, 0.3344], ["H", 0.6667, 0.6667, 0.3344], ["H", 0.6667, 0.1667, 0.3344], ["H", 0.8333, 0.5, 0.3344], ["H", 0.0, 0.8333, 0.3344], ["H", 1.0, 0.3333, 0.3344], ["Ga", 0.9965, 0.4946, 0.0017], ["Ga", 0.1634, 0.8301, 0.0017], ["Ga", 0.9991, 0.9958, 0.9999], ["Ga", 0.1684, 0.3349, 0.0005], ["Ga", 0.3266, 0.6686, 0.001], ["Ga", 0.329, 0.1622, 0.9981], ["Ga", 0.4997, 0.4952, 0.9989], ["Ga", 0.6642, 0.8317, 0.0065], ["Ga", 0.5023, 0.0091, 0.9981], ["Ga", 0.6679, 0.3357, 0.0007], ["Ga", 0.8397, 0.6685, 0.9983], ["Ga", 0.8325, 0.1657, 0.9999], ["N", 0.1619, 0.6631, 0.015], ["N", 0.333, 0.9997, 0.0131], ["N", 0.166, 0.1659, 0.013], ["N", 0.3369, 0.5042, 0.0127], ["N", 0.4981, 0.8365, 0.0126], ["N", 0.4961, 0.3292, 0.0128], ["N", 0.6659, 0.6641, 0.0125], ["N", 0.8325, 0.9982, 0.0135], ["N", 0.6687, 0.1689, 0.0136], ["N", 0.8325, 0.5015, 0.014], ["N", 0.9984, 0.8332, 0.0145], ["N", 0.0003, 0.3292, 0.0143], ["Ga", 0.1654, 0.6661, 0.0549], ["Ga", 0.3335, 0.0007, 0.0537], ["Ga", 0.1673, 0.1666, 0.0537], ["Ga", 0.3339, 0.5004, 0.0538], ["Ga", 0.4981, 0.8344, 0.0545], ["Ga", 0.4989, 0.3319, 0.0537], ["Ga", 0.667, 0.6643, 0.0543], ["Ga", 0.8354, 0.0018, 0.0547], ["Ga", 0.6669, 0.1671, 0.054], ["Ga", 0.8333, 0.5005, 0.0542], ["Ga", 0.9995, 0.8331, 0.0544], ["Ga", 0.0003, 0.3329, 0.0544], ["N", 0.0, 0.5, 0.0676], ["N", 0.1667, 0.8333, 0.0676], ["N", 0.0, 0.0, 0.0676], ["N", 0.1667, 0.3333, 0.0676], ["N", 0.3333, 0.6667, 0.0676], ["N", 0.3333, 0.1667, 0.0676], ["N", 0.5, 0.5, 0.0676], ["N", 0.6667, 0.8333, 0.0676], ["N", 0.5, 0.0, 0.0676], ["N", 0.6667, 0.3333, 0.0676], ["N", 0.8333, 0.6667, 0.0676], ["N", 0.8333, 0.1667, 0.0676], ["Ga", 0.0, 0.5, 0.1085], ["Ga", 0.1667, 0.8333, 0.1085], ["Ga", 0.0, 0.0, 0.1085], ["Ga", 0.1667, 0.3333, 0.1085], ["Ga", 0.3333, 0.6667, 0.1085], ["Ga", 0.3333, 0.1667, 0.1085], ["Ga", 0.5, 0.5, 0.1085], ["Ga", 0.6667, 0.8333, 0.1085], ["Ga", 0.5, 0.0, 0.1085], ["Ga", 0.6667, 0.3333, 0.1085], ["Ga", 0.8333, 0.6667, 0.1085], ["Ga", 0.8333, 0.1667, 0.1085], ["N", 0.1667, 0.6667, 0.1219], ["N", 0.3333, 1.0, 0.1219], ["N", 0.1667, 0.1667, 0.1219], ["N", 0.3333, 0.5, 0.1219], ["N", 0.5, 0.8333, 0.1219], ["N", 0.5, 0.3333, 0.1219], ["N", 0.6667, 0.6667, 0.1219], ["N", 0.8333, 1.0, 0.1219], ["N", 0.6667, 0.1667, 0.1219], ["N", 0.8333, 0.5, 0.1219], ["N", 0.0, 0.8333, 0.1219], ["N", 1.0, 0.3333, 0.1219], ["Ga", 0.1667, 0.6667, 0.1628], ["Ga", 0.3333, 1.0, 0.1628], ["Ga", 0.1667, 0.1667, 0.1628], ["Ga", 0.3333, 0.5, 0.1628], ["Ga", 0.5, 0.8333, 0.1628], ["Ga", 0.5, 0.3333, 0.1628], ["Ga", 0.6667, 0.6667, 0.1628], ["Ga", 0.8333, 1.0, 0.1628], ["Ga", 0.6667, 0.1667, 0.1628], ["Ga", 0.8333, 0.5, 0.1628], ["Ga", 0.0, 0.8333, 0.1628], ["Ga", 1.0, 0.3333, 0.1628], ["N", 0.0, 0.5, 0.1761], ["N", 0.1667, 0.8333, 0.1761], ["N", 0.0, 0.0, 0.1761], ["N", 0.1667, 0.3333, 0.1761], ["N", 0.3333, 0.6667, 0.1761], ["N", 0.3333, 0.1667, 0.1761], ["N", 0.5, 0.5, 0.1761], ["N", 0.6667, 0.8333, 0.1761], ["N", 0.5, 0.0, 0.1761], ["N", 0.6667, 0.3333, 0.1761], ["N", 0.8333, 0.6667, 0.1761], ["N", 0.8333, 0.1667, 0.1761], ["Ga", 0.0, 0.5, 0.217], ["Ga", 0.1667, 0.8333, 0.217], ["Ga", 0.0, 0.0, 0.217], ["Ga", 0.1667, 0.3333, 0.217], ["Ga", 0.3333, 0.6667, 0.217], ["Ga", 0.3333, 0.1667, 0.217], ["Ga", 0.5, 0.5, 0.217], ["Ga", 0.6667, 0.8333, 0.217], ["Ga", 0.5, 0.0, 0.217], ["Ga", 0.6667, 0.3333, 0.217], ["Ga", 0.8333, 0.6667, 0.217], ["Ga", 0.8333, 0.1667, 0.217], ["N", 0.1667, 0.6667, 0.2304], ["N", 0.3333, 1.0, 0.2304], ["N", 0.1667, 0.1667, 0.2304], ["N", 0.3333, 0.5, 0.2304], ["N", 0.5, 0.8333, 0.2304], ["N", 0.5, 0.3333, 0.2304], ["N", 0.6667, 0.6667, 0.2304], ["N", 0.8333, 1.0, 0.2304], ["N", 0.6667, 0.1667, 0.2304], ["N", 0.8333, 0.5, 0.2304], ["N", 0.0, 0.8333, 0.2304], ["N", 1.0, 0.3333, 0.2304], ["H", 0.3333, 1.0, 0.2517], ["H", 0.1667, 0.1667, 0.2517], ["H", 0.3333, 0.5, 0.2517], ["H", 0.5, 0.8333, 0.2517], ["H", 0.6667, 0.6667, 0.2517], ["H", 0.6667, 0.1667, 0.2517], ["H", 0.8333, 0.5, 0.2517], ["H", 0.0, 0.8333, 0.2517], ["H", 1.0, 0.3333, 0.2517], ["Tb", 0.6784, 0.6524, 0.9343], ["Tb", 0.8746, 0.2907, 0.8177], ["O", 0.6756, 0.3317, 0.6247], ["O", 0.8938, 0.1904, 0.6769], ["Tb", 0.8174, 0.3146, 0.9367], ["O", 0.3446, 0.1924, 0.626], ["O", 0.6104, 0.3199, 0.6856], ["O", 0.9149, 0.4785, 0.6716], ["Lu", 0.3418, 0.5324, 0.941], ["Tb", 0.3056, 0.8164, 0.6502], ["Tb", 0.7514, 0.4722, 0.8791], ["O", 0.1182, 0.8496, 0.7368], ["Tb", 0.4524, 0.3389, 0.7165], ["Lu", 0.0338, 0.4548, 0.7591], ["Lu", 0.8237, 0.8384, 0.7066], ["O", 0.2201, 0.597, 0.7846], ["O", 0.4182, 0.9991, 0.6827], ["O", 0.681, 0.1271, 0.8399], ["Tb", 0.5001, 0.1672, 0.6491], ["O", 0.1162, 0.8141, 0.7968], ["O", 0.9835, 0.9859, 0.6799], ["O", 0.2694, 0.3638, 0.7345], ["O", 0.4584, 0.5077, 0.6846], ["O", 0.9063, 0.4832, 0.7925], ["Lu", 0.7685, 0.5292, 0.7659], ["O", 0.5401, 0.7347, 0.9354], ["O", 0.3334, 0.4012, 0.8082], ["O", 0.4948, 0.9218, 0.8884], ["O", 0.8487, 0.6611, 0.6231], ["O", 0.839, 0.6779, 0.9609], ["Tb", 0.439, 0.8613, 0.9327], ["O", 0.8339, 0.704, 0.7386], ["Lu", 0.2366, 0.0001, 0.7027], ["O", 0.8468, 0.1772, 0.623], ["O", 0.5791, 0.3593, 0.7551], ["O", 0.8704, 0.4676, 0.7354], ["O", 0.5102, 0.5057, 0.6284], ["O", 0.5897, 0.4757, 0.9065], ["O", 0.299, 0.6717, 0.9627], ["Lu", 0.2883, 0.5349, 0.7072], ["O", 0.1788, 0.6486, 0.8498], ["Tb", 0.31, 0.5696, 0.8214], ["Lu", 0.2534, 0.0128, 0.8119], ["Lu", 0.9815, 0.8754, 0.7682], ["O", 0.0133, 0.2767, 0.7843], ["O", 0.8115, 0.9728, 0.8618], ["O", 0.4612, 0.8819, 0.7459], ["Tb", 0.5396, 0.1359, 0.7569], ["O", 0.983, 0.4705, 0.9641], ["O", 0.9253, 0.5135, 0.908], ["Tb", 0.021, 0.1772, 0.9395], ["Tb", 0.2549, 0.7884, 0.7627], ["O", 0.6832, 0.107, 0.7269], ["O", 0.4141, 0.9923, 0.793], ["Lu", 0.5313, 0.9186, 0.7051], ["O", 0.4796, 0.9902, 0.6253], ["O", 0.1371, 0.8118, 0.6774], ["O", 0.1654, 0.3871, 0.6778], ["Lu", 0.6957, 0.0845, 0.8801], ["Tb", 0.9919, 0.6576, 0.7084], ["Lu", 0.2907, 0.8445, 0.8713], ["Tb", 0.8056, 0.301, 0.7036], ["O", 0.2328, 0.976, 0.8539], ["O", 0.8344, 0.7025, 0.7977], ["O", 0.3888, 0.7242, 0.6829], ["O", 0.1327, 0.0735, 0.7888], ["O", 0.1565, 0.8269, 0.622], ["O", 0.981, 0.9886, 0.6234], ["Tb", 0.5086, 0.2893, 0.9338], ["Tb", 0.1574, 0.973, 0.9359], ["O", 0.7789, 0.9457, 0.7936], ["O", 0.5132, 0.0285, 0.9605], ["O", 0.669, 0.838, 0.6251], ["O", 0.0026, 0.9976, 0.9616], ["O", 0.6701, 0.3416, 0.9624], ["O", 0.9458, 0.0099, 0.7366], ["Lu", 0.0633, 0.1909, 0.703], ["O", 0.273, 0.1972, 0.6857], ["O", 0.8441, 0.6966, 0.68], ["O", 0.108, 0.1034, 0.9063], ["O", 0.3638, 0.1248, 0.7346], ["Lu", 0.207, 0.2814, 0.7771], ["O", 0.3461, 0.6652, 0.6263], ["Tb", 0.7286, 0.5042, 0.655], ["O", 0.5248, 0.7487, 0.8258], ["Lu", 0.8443, 0.1074, 0.7589], ["O", 0.1455, 0.8133, 0.9643], ["O", 0.3195, 0.1503, 0.9589], ["O", 0.6749, 0.8657, 0.6833], ["Lu", 0.9659, 0.645, 0.8241], ["O", 0.9724, 0.2844, 0.7298], ["Lu", 0.0004, 0.8349, 0.6473], ["Tb", 0.7446, 0.7924, 0.8293], ["O", 0.1866, 0.3489, 0.962], ["O", 0.5023, 0.4843, 0.9598], ["Lu", 0.012, 0.1293, 0.8704], ["O", 0.7181, 0.1642, 0.784], ["O", 0.8389, 0.1584, 0.9618], ["O", 0.824, 0.6649, 0.8546], ["O", 0.8838, 0.4428, 0.8493], ["Lu", 0.5199, 0.6853, 0.6533], ["Tb", 0.0552, 0.4609, 0.8772], ["Lu", 0.3141, 0.3442, 0.6509], ["O", 0.1635, 0.3421, 0.6231], ["Lu", 0.1013, 0.6386, 0.9377], ["O", 0.2281, 0.8357, 0.9126], ["Lu", 0.8311, 0.01, 0.6484], ["Tb", 0.0011, 0.3618, 0.6471], ["O", 0.9169, 0.2177, 0.9007], ["Tb", 0.5924, 0.9638, 0.8081], ["O", 0.0586, 0.3116, 0.8475], ["O", 0.1628, 0.6125, 0.7283], ["O", 0.2113, 0.5509, 0.9115], ["O", 0.6507, 0.2458, 0.9035]]}, "definitions": "The barrier for holes is the channel's valence edge less the insulator's, and that for electrons is the insulator's conduction edge less the channel's. By our own rule, the glass's valence edge passes over one filled level for every 20 anions, which in oxides usually puts it 0.2 to 0.7 eV under the highest, and with nitrogen can put it further. Its conduction edge passes over up to as many empty levels that are spread over fewer than ten atoms.", "run_times": ["r²SCAN and HSE06 on the channel's crystal in our DFT code (4 atoms): 11 s on 16 vCPUs (Intel Xeon).", "melt, quench and vibrations of the glass with PET-MAD, 6 runs (100 atoms): 1,041 to 2,554 s each on 4 vCPUs (AMD EPYC).", "r²SCAN relaxation of the glass in our DFT code, 6 runs (100 atoms): 253 to 709 s each on 16 vCPUs (Intel Xeon).", "levels of the glass in our DFT code, once with HSE06 and twice with dielectric-dependent PBE0, 6 runs (100 atoms): 587 to 785 s each on 16 vCPUs (Intel Xeon).", "melt and quench of the insulator on the channel with PET-MAD, 10 runs (282 atoms): 692 to 1,531 s each on 16 vCPUs (AMD EPYC, Intel Xeon).", "r²SCAN relaxation of the stack in our DFT code, 10 runs (372 atoms): 395 to 1,055 s each on 16 vCPUs (Intel Xeon)."]}